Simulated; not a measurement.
{"formula": "TiMnRuSb", "space_group": "F-43m", "property": "band gap", "method": {"name": "HSE06, without phonons or spin–orbit coupling, but for the values that name the coupling", "program": "dft", "known_error": "In our tests on eight compounds of Cr, Fe, Co or Ni without moments, HSE06's gap was always wider than the measured one, by 0.5 to 2.3 eV, about as much as it lay above plain r²SCAN's."}, "notes": ["In our tests on eight semiconductors of Ru or Ir, HSE06's gaps were 0.3 eV wider than measured on average, and r²SCAN's were the nearer in six.", "The change that spin–orbit coupling makes to the gap is from HSE06 made self-consistent with it."], "values": {"band_gap_eV": 1.17, "gap_type": "indirect", "valence_top_at": "Γ", "conduction_bottom_at": "X", "least_direct_gap_eV": 1.98, "least_direct_gap_at": "Γ", "band_gap_with_spin_orbit_eV": 1.15, "least_direct_gap_with_spin_orbit_eV": 1.94}, "structure": {"cell": {"a": 6.143}, "sites": [["Ti", "4a", 0, 0, 0], ["Mn", "4c", 0.25, 0.25, 0.25], ["Ru", "4d", 0.75, 0.75, 0.75], ["Sb", "4b", 0.5, 0.5, 0.5]], "relaxed_in": "r²SCAN", "starting_structure": "a calculated one from the Open Quantum Materials Database"}, "ground_state": {"method": "r²SCAN", "program": "dft", "energy_above_hull_meV_per_atom": 204, "band_gap_eV": 0.42, "band_gap_with_spin_orbit_eV": 0.4, "magnetic_order": "none"}, "run_times": {"this_property": ["HSE06 single point with band energies (4 atoms, 6×6×6 k-mesh, bands at 2 k-points): 18 s on 16 vCPUs (AMD EPYC).", "HSE06 single point (4 atoms, 4×4×4 k-mesh): 6 s on 16 vCPUs (AMD EPYC).", "HSE06+SOC single point (4 atoms, 4×4×4 k-mesh): 22 s on 16 vCPUs (AMD EPYC).", "Together these used 12 vCPU-minutes."]}}